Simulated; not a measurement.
{"series": "on hydroxylated rutile SnO₂(110), with 4.7 terminal OH and 4.7 bridging OH per nm²: Sn(NMe₂)₄ loses one NMe₂ after another, the first as it arrives from the gas", "what_changes": "the number of ligands already lost", "about": "These values are gathered from the members' own records, and the series may have further members that aren't given here. A pair of members is compared in the methods that have both. The methods disagree on it if two put it in opposite orders, each by more than any stated margin, and it's otherwise too close to tell if one is within that margin. Signs are counted likewise. A percentage is null where the mean size is within the margin. Agreement between methods doesn't show that they're right.", "quantities": [{"quantity": "the barrier from the lowest earlier minimum on the surface to the saddle, in eV"}, {"quantity": "the largest rise on the whole way from the reactants to the products, any desorption included, in eV", "methods_and_checks": ["Plane-wave PAW DFT on slabs in the DFT code, with no zero-point terms. A learned potential proposed the structures, r²SCAN+rVV10 converged them, and any other method is a single point on those. This sort of step missed our check against measurements. Against 4 measured apparent activation energies, of silanes with silica's OH and of water with Al–CH₃, with zero-point terms added, r²SCAN+rVV10 was off by 0.27 eV on average (31% of their mean size), and too low in 2. On the same structures the error was 0.26 eV (30%) in HSE06-D3(BJ), 0.28 eV (33%) in rev-vdW-DF2, 0.48 eV (56%) in RPBE. Of 5 differences over 0.3 eV between those cases, r²SCAN+rVV10 had the right sign in 3, and was off by 0.45 eV (55%) on average. One reference was measured in supercritical CO₂, and one is our slope through two measured rates. No barrier of a metal precursor, or on a nitride, was checked. As a rough test of energies, one molecule's ligand exchanges in r²SCAN+rVV10 released this share of a whole cycle's measured heat, which includes the film's condensation: 72% for Al₂O₃. RPBE has no dispersion term, so can put a state that dispersion binds, as it does a large adsorbed molecule, far too high. The methods' agreement is therefore also counted without it."], "members": [{"member": "0", "note": "Its own record lists a doubt. DFT also found a path with no barrier, whose end or products lie higher.", "r²SCAN+rVV10": 0.83, "HSE06-D3(BJ)": 0.72, "rev-vdW-DF2": 0.7, "RPBE": 0.76}, {"member": "1", "note": "Its own record lists a doubt. It counts from a metastable form of the surface, which other members may not.", "r²SCAN+rVV10": 0.96, "HSE06-D3(BJ)": 0.82, "rev-vdW-DF2": 0.8, "RPBE": 0.3}, {"member": "2", "note": "No saddle was found. Its own record lists a doubt. A ligand on its prepared surface had taken a further hydrogen. Its largest rise ends at a product far above its lowest.", "r²SCAN+rVV10": 1.99, "HSE06-D3(BJ)": 1.96, "rev-vdW-DF2": 1.86, "RPBE": 1.03}], "agreement": {"margin": 0.03, "all methods but RPBE": {"on_each_member's_sign": {"agree": 3, "disagree": 0}, "on_each_pair's_order": {"agree": 3, "disagree": 0}}, "all methods": {"on_each_member's_sign": {"agree": 3, "disagree": 0}, "on_each_pair's_order": {"agree": 2, "disagree": 1}}, "HSE06-D3(BJ) against r²SCAN+rVV10": {"on_each_member's_sign": {"agree": 3, "disagree": 0}, "on_each_pair's_order": {"agree": 3, "disagree": 0}, "mean_difference": -0.0933, "mean_absolute_difference_as_percent_of_the_mean_size": 7.4, "mean_absolute_difference_in_changes_between_members_as_percent_of_their_mean_size": 9.5}, "rev-vdW-DF2 against r²SCAN+rVV10": {"on_each_member's_sign": {"agree": 3, "disagree": 0}, "on_each_pair's_order": {"agree": 3, "disagree": 0}, "mean_difference": -0.14, "mean_absolute_difference_as_percent_of_the_mean_size": 11.1, "mean_absolute_difference_in_changes_between_members_as_percent_of_their_mean_size": 2.6}, "RPBE against r²SCAN+rVV10": {"on_each_member's_sign": {"agree": 3, "disagree": 0}, "on_each_pair's_order": {"agree": 2, "disagree": 1}, "mean_difference": -0.563, "mean_absolute_difference_as_percent_of_the_mean_size": 44.7, "mean_absolute_difference_in_changes_between_members_as_percent_of_their_mean_size": 76.7}}}, {"quantity": "the reaction energy, in eV", "methods_and_checks": ["Plane-wave PAW DFT on slabs in the DFT code, with no zero-point terms. A learned potential proposed the structures, r²SCAN+rVV10 converged them, and any other method is a single point on those. This sort of step missed our check against measurements. Against 4 measured apparent activation energies, of silanes with silica's OH and of water with Al–CH₃, with zero-point terms added, r²SCAN+rVV10 was off by 0.27 eV on average (31% of their mean size), and too low in 2. On the same structures the error was 0.26 eV (30%) in HSE06-D3(BJ), 0.28 eV (33%) in rev-vdW-DF2, 0.48 eV (56%) in RPBE. Of 5 differences over 0.3 eV between those cases, r²SCAN+rVV10 had the right sign in 3, and was off by 0.45 eV (55%) on average. One reference was measured in supercritical CO₂, and one is our slope through two measured rates. No barrier of a metal precursor, or on a nitride, was checked. As a rough test of energies, one molecule's ligand exchanges in r²SCAN+rVV10 released this share of a whole cycle's measured heat, which includes the film's condensation: 72% for Al₂O₃. RPBE has no dispersion term, so can put a state that dispersion binds, as it does a large adsorbed molecule, far too high. The methods' agreement is therefore also counted without it."], "members": [{"member": "0", "note": "Its own record lists a doubt. In RPBE another of its products lies lower.", "HSE06-D3(BJ)": -1.26, "rev-vdW-DF2": -1.05, "RPBE": 0.36}, {"member": "1", "note": "Its own record lists a doubt. It counts from a metastable form of the surface, which other members may not.", "r²SCAN+rVV10": 0.34, "HSE06-D3(BJ)": 0.22, "rev-vdW-DF2": 0.34, "RPBE": -0.62}, {"member": "2", "note": "Its own record lists a doubt. A ligand on its prepared surface had taken a further hydrogen. Its largest rise ends at a product far above its lowest.", "r²SCAN+rVV10": 1.06, "HSE06-D3(BJ)": 1.07, "rev-vdW-DF2": 0.96, "RPBE": 0.16}]}]}